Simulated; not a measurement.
{"what": "The passage of one Co atom through graphene with a six-atom hole (one ring) whose 6 rim atoms each carry one F.", "series": ["Metals through graphene with a six-atom hole (one ring) whose 6 rim atoms each carry one F (the metal changes)", "Co through openings in graphene (the opening changes)"], "method": "Plane-wave PAW DFT in our DFT code, with a smooth cutoff about 570 eV, Gaussian smearing of 0.05 eV, a dipole correction and a search for lower electronic states at each minimum and top. Structures, and every value that names no other method, are from r²SCAN+rVV10 on a shifted 2×2 k-mesh, at its own lattice constant. The values of HSE06+rVV10, rev-vdW-DF2, RPBE are single points at those structures, and not their own minima or saddles. HSE06's rVV10 has our DFT code's own fitted damping. RPBE has no dispersion. Each value under energies includes the change that r²SCAN+rVV10 gave on a shifted 4×4 k-mesh. The periodic cell is neutral, with one guest, and the sheet free-standing, with no substrate, metal film or field. Energies are static, with no zero-point or thermal terms, and with collinear spin and no spin–orbit coupling.", "search": "The learned potential PET-MAD-S 1.6 proposed the structures: it dropped the atom on up to ten spots of each face (or of one, where they're alike) and put it at 16 random places in the sheet, all within 2.3 Å of the defect's middle, and relaxed 2 ways through, of which 1 had its minima relaxed in DFT. The minima and tops given here were then relaxed in r²SCAN+rVV10, with every atom free and the cell fixed, the tops by a climbing elastic band. The atom was also dropped into the widest channel in r²SCAN+rVV10 itself. The path is the lowest over all those hops, which may be joined through copies by symmetry. Hops that looked far lower than the highest weren't climbed. No path was tried on which the atom stays behind in place of one of the sheet's, so a lower route may exist.", "lab_check": "The barriers are unchecked, as we found no measured one for a metal's passage through a known opening. Against related measurements, mostly on supported sheets or bulk crystals, r²SCAN+rVV10 missed two of our marks. Taking a top under the free atom's energy plus 0.3 eV as passable, it gave 4 of 5 reported outcomes (3 of them inferred with DFT's help), but not the only one that was blocked, Au at bilayer silica. For K on graphene it gave a binding 46% (0.46 eV) stronger, and a height just over 7% lower, than those on graphite, against marks of 25% and 7%. It met our marks on 6 bond lengths in graphene's holes (1.2% off on average; 4 are EXAFS fits of N-doped carbon powders) and on adatoms' sites and magnetism (5 of 6 right, but not Co's site).", "known_errors": "The search can miss a lower path or minimum. A second one, with other random starts and twice the effort, moved 5 of 58 random cases' barriers by over 0.1 eV: one down by 0.4 eV (53%), and four up by 8 to 14%. Another learned potential led DFT to a barrier over 0.1 eV lower in 2 of 27 (by 4 to 5%), and to such a deeper minimum in 1 of 28 (by 7% of its binding). Cells about twice as large moved 10 barriers by 0.05 eV on average (1.5% of their mean, but 45% of the smallest), and their binding energies by up to 7%, though the cases that depend most on the k-mesh weren't among them. In 4 cases VASP, on the same structures, differed by up to 0.02 eV in the barrier (at most 8%) and up to 0.13 eV in the binding energy (29% of that one).", "definitions": "A minimum counts if the guest has pulled none of the sheet's atoms from its place and lies within 3.1 Å of the defect's axis, or else only where no other was found. A landing is the lowest such one that an atom dropped from that side relaxed into, which can lie within the sheet, or at which the proposed paths stopped at over 0.5 Å from the middle on that side, if the way from there has the same top. A barrier is the path's top over that landing, so it leaves out the energy to get away again afterwards. The binding energy is the free atom's and the empty sheet's, less that of the deepest minimum that counts, which needn't lie on the path. A height is over the sheet's middle plane, as that lies about the atom. The solid metal is hcp Co.", "empty_sheet": {"cell": "C66F6", "unstrained_lattice_constant_A": 2.455, "faces_are_alike": true, "widest_straight_channel_radius_to_the_nuclei_A": 1.74, "buckling_A": 0.48, "cell_moment_muB": {"r²SCAN+rVV10": 0.0, "HSE06+rVV10": 0.0, "rev-vdW-DF2": 0.0, "RPBE": 0.0}, "work_function_of_the_upper_face_eV": 4.32, "about": "This is the lowest form that was found from starts near the plain cut. One whose atoms have hopped to other sites could be lower.", "largest_move_as_the_opening_relaxed_A": 0.26}, "free_atom_moment_muB": {"r²SCAN+rVV10": 3.0, "HSE06+rVV10": 3.0, "rev-vdW-DF2": 3.0, "RPBE": 3.0}, "outcome": "A trap lies on the path, out of which the atom has to climb about 3.6 eV in r²SCAN+rVV10, more than the barrier from above.", "energies": {"barrier_from_above_eV": {"r²SCAN+rVV10": 0.69, "HSE06+rVV10": 0.74, "rev-vdW-DF2": 0.9, "RPBE": 0.82}, "binding_energy_eV": {"r²SCAN+rVV10": 1.04, "HSE06+rVV10": 0.38, "rev-vdW-DF2": 1.28, "RPBE": 0.53}, "top_over_the_free_atom_eV": {"r²SCAN+rVV10": -0.35, "HSE06+rVV10": 0.36, "rev-vdW-DF2": -0.39, "RPBE": 0.29}, "deepest_minimum_over_the_solid_metal_eV": {"r²SCAN+rVV10": 3.85}, "top_over_the_solid_metal_eV": {"r²SCAN+rVV10": 4.55}, "deepest_minimum_over_an_adatom_on_the_perfect_sheet_eV": {"r²SCAN+rVV10": -0.22, "HSE06+rVV10": -0.11, "rev-vdW-DF2": -0.5, "RPBE": -0.39}, "top_over_an_adatom_on_the_perfect_sheet_eV": {"r²SCAN+rVV10": 0.47, "HSE06+rVV10": 0.63, "rev-vdW-DF2": 0.39, "RPBE": 0.43}}, "agreement": {"barrier_from_above": "The 4 functionals span 0.21 eV (30% of r²SCAN+rVV10's value), and agree on the sign.", "binding_energy": "The 4 functionals span 0.90 eV (87% of r²SCAN+rVV10's value), and agree on the sign.", "top_over_the_free_atom": "The 4 functionals span 0.75 eV (214% of r²SCAN+rVV10's value), and differ in sign."}, "landing_from_above": {"height_A": 1.6, "nearest_neighbours_A": {"C": [1.81]}, "guest_hirshfeld_moment_muB": 1.3, "guest_bader_charge_e": 0.68, "largest_move_of_a_sheet_atom_A": 0.47, "cell_moment_muB": {"r²SCAN+rVV10": 1.0, "HSE06+rVV10": 1.0, "rev-vdW-DF2": 1.0, "RPBE": 1.0}, "work_function_of_the_upper_face_eV": 3.75}, "top_of_the_path": {"height_A": 1.61, "nearest_neighbours_A": {"C": [1.94, 2.2], "F": [1.97]}, "guest_hirshfeld_moment_muB": 1.84, "guest_bader_charge_e": 0.89, "largest_move_of_a_sheet_atom_A": 0.41, "cell_moment_muB": {"r²SCAN+rVV10": 1.0, "HSE06+rVV10": 1.0, "rev-vdW-DF2": 1.0, "RPBE": 1.0}, "work_function_of_the_upper_face_eV": 3.75, "energy_of_bending_the_sheet_alone_eV": 1.8}, "lower_minimum_with_an_atom_of_the_sheet_out_of_its_place": {"under_the_deepest_that_counts_eV": 2.93, "height_A": -0.0, "from_the_axis_A": 1.25, "nearest_neighbours_A": {"F": [1.74, 1.74], "C": [1.89, 1.89]}, "sheet_bonds_opened": ["C–F from 1.33 to 2.56 Å", "C–F from 1.33 to 2.56 Å"]}, "path": {"about": "From above to below, in r²SCAN+rVV10, without the finer mesh. Energies count from the landing from above, and the images' include the smearing's entropy.", "steps": [{"minimum_eV": 0.0, "height_A": 1.6, "nearest_neighbours_A": {"C": [1.81]}}, {"hop": "climbed", "top_eV": 0.69, "images_height_A": [1.6, 1.61, 1.47, 1.15, 1.08, 0.3, -0.0], "images_eV": [0.0, 0.69, -0.38, -1.05, -1.53, -1.82, -2.93], "images_cell_moment_muB": [1.0, 1.0, 1.0, 1.0, 1.0, 1.0, 1.0]}, {"minimum_eV": -2.93, "height_A": -0.0, "nearest_neighbours_A": {"F": [1.74, 1.74], "C": [1.89, 1.89]}}, {"hop": "a copy of another by symmetry", "top_eV": 0.69, "images_height_A": [0.0, -0.3, -1.08, -1.15, -1.47, -1.61, -1.6], "images_eV": [-2.93, -1.82, -1.53, -1.05, -0.38, 0.69, 0.0], "images_cell_moment_muB": [1.0, 1.0, 1.0, 1.0, 1.0, 1.0, 1.0]}, {"minimum_eV": 0.0, "height_A": -1.6, "nearest_neighbours_A": {"C": [1.81]}}], "crosses_this_far_from_the_axis_A": 1.3}, "structures": {"about": "Cartesian positions in Å, from r²SCAN+rVV10, of the guest and of 24 of the sheet's atoms about its way.", "cell": [[14.728, 0.0, 0.0], [-7.364, 12.755, 0.0], [0.0, 0.0, 14.0]], "empty": ["C 0.00 2.94 0.24", "C 2.47 -2.84 0.01", "C 3.69 -3.55 -0.11", "C 2.54 -1.47 0.24", "C 2.54 1.47 -0.24", "C 3.69 0.72 -0.01", "C 3.69 -0.72 0.01", "C -3.69 -3.55 -0.11", "C -3.69 0.72 -0.01", "C -1.23 -4.97 0.11", "C -2.47 -2.84 0.01", "C -1.23 -3.56 -0.01", "C -3.69 -0.72 0.01", "C -2.54 -1.47 0.24", "C -2.54 1.47 -0.24", "C 1.23 -4.97 0.11", "C 0.00 -2.94 -0.24", "C 1.23 -3.56 -0.01", "F -1.50 -0.87 0.82", "F -1.50 0.87 -0.82", "F 0.00 1.74 0.82", "F 1.50 0.87 -0.82", "F 1.50 -0.87 0.82", "F 0.00 -1.74 -0.82"], "landing_from_above": ["Co 0.00 -2.32 1.46", "C 0.00 2.94 0.22", "C 2.48 -2.85 0.04", "C 3.70 -3.55 -0.06", "C 2.56 -1.47 0.20", "C 2.55 1.48 -0.27", "C 3.69 0.72 -0.03", "C 3.69 -0.71 0.00", "C -3.70 -3.55 -0.06", "C -3.69 0.72 -0.03", "C -1.23 -4.97 0.12", "C -2.48 -2.85 0.04", "C -1.23 -3.55 0.04", "C -3.69 -0.71 0.00", "C -2.55 -1.47 0.20", "C -2.55 1.48 -0.27", "C 1.23 -4.97 0.12", "C 0.00 -2.88 -0.26", "C 1.23 -3.55 0.05", "F -1.45 -0.85 0.75", "F -1.51 0.88 -0.86", "F 0.00 1.72 0.78", "F 1.51 0.88 -0.86", "F 1.45 -0.86 0.75", "F 0.00 -1.92 -1.26"], "top_of_the_path": ["Co -0.02 -2.31 1.43", "C -0.01 2.95 0.34", "C 2.47 -2.86 -0.26", "C 3.70 -3.56 -0.23", "C 2.51 -1.47 -0.14", "C 2.53 1.47 -0.18", "C 3.69 0.72 -0.05", "C 3.68 -0.71 -0.11", "C -3.69 -3.55 -0.04", "C -3.69 0.73 0.01", "C -1.21 -4.97 0.13", "C -2.47 -2.83 0.06", "C -1.20 -3.53 0.04", "C -3.69 -0.70 0.03", "C -2.56 -1.47 0.23", "C -2.54 1.48 -0.21", "C 1.23 -4.98 -0.06", "C 0.00 -2.91 -0.41", "C 1.25 -3.58 -0.28", "F -1.45 -0.86 0.78", "F -1.48 0.89 -0.78", "F -0.03 1.75 0.94", "F 1.45 0.87 -0.67", "F 1.45 -1.04 1.08", "F -0.07 -1.82 -1.22"]}, "run_times": ["relaxation with r²SCAN+rVV10 in our DFT code (2 atoms): 4 s on 8 vCPUs (AMD EPYC).", "starting structures, relaxed by the learned potential PET-MAD-S 1.6 (72 atoms): 56 s on 4 vCPUs (AMD EPYC).", "r²SCAN+rVV10 relaxations in our DFT code, with searches for lower electronic states, 17 runs (72 to 73 atoms): 156 to 964 s each on 16 vCPUs (AMD EPYC, Intel Xeon).", "a search for resting places and paths, by the learned potential PET-MAD-S 1.6 (73 atoms): 1,032 s on 8 vCPUs (AMD EPYC).", "r²SCAN+rVV10 climbing elastic band in our DFT code, with a search for lower electronic states at its top, 2 runs (73 atoms): 2,115 to 2,990 s each on 16 vCPUs (AMD EPYC).", "single points in our DFT code, with searches for lower electronic states, by r²SCAN+rVV10, rev-vdW-DF2, RPBE, 4 runs (1 to 73 atoms): 358 to 475 s each on 16 vCPUs (AMD EPYC).", "HSE06+rVV10 single point in our DFT code, started from r²SCAN+rVV10's, with searches for lower electronic states, 3 runs (1 to 73 atoms): 22 to 34 s each on one H200.", "single points in our DFT code, with searches for lower electronic states, by r²SCAN+rVV10 (72 atoms): 141 s on 16 vCPUs (AMD EPYC).", "HSE06+rVV10 single point in our DFT code, started from r²SCAN+rVV10's, with searches for lower electronic states (72 atoms): 44 s on one H100.", "r²SCAN+rVV10 relaxation of the solid metal in our DFT code (2 atoms): 17 s on 8 vCPUs (AMD EPYC)."]}